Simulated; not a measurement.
{"subject": "Segregation of B as an interstitial to the coincidence interface of Si-terminated NiSi2(111) with Ta-terminated WC-type TaN(0001)", "series": ["Guests as interstitials at the coincidence interface of Si-terminated NiSi2(111) with Ta-terminated WC-type TaN(0001), in which the guest changes", "B as an interstitial at the interfaces of NiSi2 (fluorite), in which the other material or the faces that meet changes"], "method": "Plane-wave PAW r²SCAN, at a cutoff of 510 eV, with no spin–orbit coupling, zero-point energy or entropy. The periodic cell has 189 sites and one guest for every 0.88 nm² of the interface, 10.1 Å from its images. Its size is fixed, and its second interface, whose atoms are held, is 16.1 Å away across the NiSi2. The learned potential PET-MAD proposed forms at the interface from 66 starts. r²SCAN relaxed 6 of those forms, mostly the likeliest to be lowest. The perfect crystal, in a cell of 96 sites, was searched likewise. The potential also started the guest on the host's sites, with that atom pushed into a hole or onto the face, and in further holes. Forms that DFT found lower from those are included. Throughout, the perfect crystal included, the guest is an added atom. It may prefer another sort of site, which isn't compared here. A guest beside a vacancy wasn't tried, and a large one may lie lower there. Nor was it tried on the sites of the TaN or inside that, where it may lie lower. Relaxations ran to 0.015 eV/Å, looser than the program's default, on 4 k-points with a Gaussian smearing of 0.25 eV. Each energy is a single point on 24 k-points, at a smearing of 0.15 eV, with a search for lower electronic states, extrapolated to no smearing. In those the program solves a few k-points and interpolates to the rest, which isn't its default, and the search's trials take a coarser mesh. The other cells' meshes are about as dense. The other methods are such single points on r²SCAN's lowest structures, scaled to their own volume of NiSi2: PBEsol (480 eV, lengths × 1.0007) and RPBE (480 eV, lengths × 1.0174). Neighbours are an element's atoms up to 1.25 times as far as its nearest. A segregation energy is a form's energy less that of the guest's lowest form in the perfect crystal, so a negative one means that the interface binds it. Whether the guest would dissolve or precipitate isn't tested.", "known_errors": "In our tests on 6 cases at interfaces, twice the area moved the lowest segregation energy by 0.04 eV on average (8% of the mean size, and at most 0.11 eV), and the change in the work of separation by 0.07 eV on average (8% of the mean size, and at most 0.18 eV). Harder searches on other potentials found a form over 0.05 eV lower, in the bulk or at the interface, in none of 20 random cases, and on the faces in 4 of 20. None of those tests had a compound wire or SiO2. An added guest in a conducting compound has many forms. ", "lab_check": "Too few measurements could be compared to pass or fail our segregation energies at interfaces. Against the only one, a loosely measured enthalpy at Al's interface with Al₂O₃, r²SCAN bound the guest too weakly, by 57% of the measured size.", "clean_interface": {"method": "r²SCAN", "surface_cells_of_wire_and_partner": [7, 12], "angle_between_their_shortest_lattice_vectors_deg": 10.9, "wire_strain_percent": 0, "partner_principal_strains_percent": [-1.0, -1.0], "wire_thickness_A": 16.1, "partner_thickness_A": 10.9, "wire_atoms_in_a_full_layer": 21, "wire_atoms_added_at_the_interface": 0, "wires_outer_layers": [{"atoms": 21, "spacing_from_the_partners_first_layer_A": 2.84}], "pairs_across_the_interface": {"Ni-N": {"shortest_A": 4.12}, "Ni-Ta": {"shortest_A": 3.01, "within_3.53_A": {"pairs_per_nm2": 13.7, "mean_A": 3.1}}, "Si-N": {"shortest_A": 3.57}, "Si-Ta": {"shortest_A": 2.47, "within_3.37_A": {"pairs_per_nm2": 30.7, "mean_A": 2.84}}}, "a_layer_of_the_wire": "It has 3 planes, over which its values are means. The outermost plane is 2.12 Å from the partner's first layer.", "work_of_separation_J_m2": 3.55, "work_of_adhesion_against_a_perfect_face_J_m2": 3.55, "work_of_parting_one_layer_within_the_wire_J_m2": 2.13, "found_by": "learned potentials' searches over translations and the number of the wire's formula units, with the lowest forms relaxed in r²SCAN. The orientation and termination were chosen, and the interface was kept sharp."}, "in_the_perfect_crystal": [{"form": "interstitial", "r²SCAN": {"nearest_site_of_the_clean_cell_A": 0.77, "guest_to_neighbours_A": {"Ni": [1.9], "Si": [2.05, 2.05, 2.06, 2.06]}, "guest_Voronoi_volume_A3": 10.6, "largest_move_of_the_host_A": 1.13, "guest_Bader_charge_e": -1.67}}, {"form": "interstitial", "r²SCAN": {"nearest_site_of_the_clean_cell_A": 1.32, "guest_to_neighbours_A": {"Ni": [1.89], "Si": [1.92, 1.92, 2.08, 2.09]}, "guest_Voronoi_volume_A3": 10.3, "largest_move_of_the_host_A": 0.58, "guest_Bader_charge_e": -2.0, "above_the_lowest_eV": 0.1}}], "at_the_interface": [{"form": "near a site of Si, whose atom it has pushed into a hole, 0.7 Å from the plane", "such_places_per_nm2": 3.41, "r²SCAN": {"site_without_the_guest": {"neighbours": "3 Ni at a mean 2.37 Å, 2 Ta at a mean 2.65 Å and 3 Si at a mean 2.56 Å", "Voronoi_volume_A3": 14.6}, "guest_to_the_pushed_atom_A": 2.07, "guest_off_that_site_A": 0.78, "guest_to_neighbours_A": {"Si": [2.07, 2.24], "Ni": [2.12, 2.22], "Ta": [2.38, 2.45, 2.46]}, "guest_Voronoi_volume_A3": 11.0, "largest_move_of_the_host_but_for_the_pushed_atom_A": 0.53, "guest_Bader_charge_e": -1.1, "segregation_energy_eV": -3.44}}, {"form": "interstitial, 0.5 Å from the plane", "such_places_per_nm2": 3.41, "r²SCAN": {"nearest_site_of_the_clean_cell_A": 1.53, "guest_to_neighbours_A": {"Ni": [1.97], "Si": [2.18, 2.23, 2.41], "Ta": [2.22, 2.42, 2.46]}, "guest_Voronoi_volume_A3": 10.8, "largest_move_of_the_host_A": 0.52, "guest_Bader_charge_e": -1.05, "segregation_energy_eV": -3.32}}, {"form": "interstitial, 0.7 Å from the plane", "such_places_per_nm2": 3.41, "r²SCAN": {"nearest_site_of_the_clean_cell_A": 1.42, "guest_to_neighbours_A": {"Si": [2.02, 2.12, 2.35], "Ni": [2.15, 2.29], "Ta": [2.33, 2.37, 2.78]}, "guest_Voronoi_volume_A3": 10.6, "largest_move_of_the_host_A": 0.75, "guest_Bader_charge_e": -1.27, "segregation_energy_eV": -3.3}}, {"form": "interstitial, 0.4 Å from the plane", "such_places_per_nm2": 1.14, "r²SCAN": {"nearest_site_of_the_clean_cell_A": 1.2, "guest_to_neighbours_A": {"Ni": [1.95], "Si": [2.17, 2.17, 2.17], "Ta": [2.27, 2.27, 2.27]}, "guest_Voronoi_volume_A3": 9.8, "largest_move_of_the_host_A": 0.76, "guest_Bader_charge_e": -1.54, "segregation_energy_eV": -3.06}}, {"form": "interstitial, 0.6 Å from the plane", "such_places_per_nm2": 3.41, "r²SCAN": {"nearest_site_of_the_clean_cell_A": 1.66, "guest_to_neighbours_A": {"Ni": [1.99, 2.21], "Si": [2.06, 2.18], "Ta": [2.23, 2.37, 2.77]}, "guest_Voronoi_volume_A3": 10.6, "largest_move_of_the_host_A": 0.5, "guest_Bader_charge_e": -1.14, "segregation_energy_eV": -2.93}}, {"form": "interstitial, 0.5 Å from the plane", "such_places_per_nm2": 3.41, "r²SCAN": {"nearest_site_of_the_clean_cell_A": 1.14, "guest_to_neighbours_A": {"Si": [1.93], "Ni": [1.97], "Ta": [2.18, 2.31, 2.34]}, "guest_Voronoi_volume_A3": 11.3, "largest_move_of_the_host_A": 0.92, "guest_Bader_charge_e": -1.39, "segregation_energy_eV": -2.7}}], "lowest_form": {"segregation_energy_eV": {"r²SCAN": -3.44, "PBEsol": -3.41, "RPBE": -3.01}, "agreement": "The methods agree on the sign. In r²SCAN, PBEsol and RPBE the interface binds the guest. They span 0.43 eV, or 13% of the largest."}, "cohesion": {"method": "The cell is parted between its two materials by 13 Å of vacuum, with a dipole correction, and relaxed. The change in the work of separation is the guest's energy on the faces less that in its lowest form at the interface (Rice and Wang's measure), so a positive one strengthens it and a negative one embrittles it. This is ideal brittle parting, with no plasticity, and it matters only as far as the guest gathers there. r²SCAN relaxed 4 of the potential's forms on the faces. The two materials stay joined at the cell's second interface.", "lab_check": "This sort missed its lab check, of the sign of a guest's effect on adhesion. With the guest in the lowest form that counted on either face, r²SCAN (in some cases r²SCAN+rVV10) had the right sign in 12 of 13 cases where it lowers a measured adhesion, and in 6 of 11 where it raises one (3 of 11 before we found values on oxides' faces unsound, and stopped counting them). With the guest kept on the wire's face those were 9 of 13 and 9 of 11. Most of the measurements are loose, and a bare face can be far more reactive than a real one.", "doubts": ["Some of these results are doubtful; see the notes after them."], "with_the_guest_on_the_face_of_the_wire": {"form": "added, 0.6 Å beneath the outermost plane of the face of NiSi2, though open to the vacuum", "r²SCAN": {"guest_to_neighbours_A": {"Ni": [2.12, 2.13, 2.13], "Si": [2.33, 2.34, 2.34]}, "largest_move_of_the_host_A": 0.14, "guest_Bader_charge_e": -0.3, "change_in_work_function_eV": -0.06, "segregation_energy_eV": -3.26}, "change_in_work_of_separation_eV_per_guest": {"r²SCAN": 0.18, "RPBE": 0.47}, "at_this_coverage": {"r²SCAN": {"J_m2": 0.03, "percent_of_the_clean_work": 0.9}}}, "with_the_guest_on_the_face_of_the_other_material": {"form": "added, 1.5 Å beyond the outermost plane of the face of TaN", "r²SCAN": {"guest_to_neighbours_A": {"Si": [1.93], "Ta": [2.26, 2.28, 2.29]}, "largest_move_of_the_host_A": 11.08, "guest_Bader_charge_e": -1.58, "change_in_work_function_eV": -0.04, "segregation_energy_eV": -4.25}, "change_in_work_of_separation_eV_per_guest": {"r²SCAN": -0.81, "PBEsol": -0.26, "RPBE": -0.76}, "at_this_coverage": {"r²SCAN": {"J_m2": -0.15, "percent_of_the_clean_work": -4.2}}, "agreement": "The methods agree on the sign. In r²SCAN, PBEsol and RPBE it lowers the work of separation of the interface. They span 0.55 eV, or 68% of the largest."}, "notes_on_the_results": {"doubts": ["Relaxed again without the guest, the host of the form on the NiSi2 ends in another form, 0.11 eV below the clean parted cell in r²SCAN. The guest's energies there count from that host. If it takes that form only once the guest has gone, they're too high by as much.", "In r²SCAN, on the faces, the cell without the guest is magnetic, which may be an artefact.", "The clean NiSi2 parts more easily within itself, so this isn't where the joint would break, and its own atoms may also gain by staying on the other face.", "In the form with the guest on the face of the other material, an atom of the wire has moved by 11 Å, as one has crossed to the other face."]}}, "structure": {"about": "The lowest form at the interface, relaxed in r²SCAN, in Å, from the guest outwards. The interface is normal to z.", "cell": [[9.52, 3.298, 0.0], [-7.616, 6.596, 0.0], [0.0, 0.0, 26.968]], "atoms": "B 0.00 0.00 0.00; Si -2.07 -0.02 -0.13; Ni 1.03 1.64 -0.87; Ni -0.85 -1.59 -1.29; Si 0.97 -0.45 -1.97; Ta -1.11 0.99 1.86; Ta -0.21 -1.78 1.66; Ta 1.68 0.41 1.76; Si -1.10 2.48 -0.43; Si 2.94 0.35 -0.43; Si 0.99 -2.80 -0.49; N 0.13 -0.17 3.22; Ni 2.79 -1.72 -1.43; Ta 0.80 3.10 1.79; Si -2.99 -0.61 -2.17; Ni -3.14 1.54 -1.34; Ta -3.07 -1.26 1.83; Si -2.76 -2.58 -0.34; Si 0.86 1.69 -3.33; Ta 2.70 -2.31 1.61; Si -0.95 -1.63 -3.56; N -2.71 0.42 3.24; N -0.81 2.62 3.26; Si 0.99 4.14 -0.45; N 2.06 2.06 3.23; N -1.77 -2.35 3.20; Si 2.78 2.74 -1.92; N 1.09 -2.89 3.09; N 3.01 -0.68 3.15; Si -1.10 -3.79 -1.98; Ni 0.93 -0.51 -4.32; Ta -3.90 1.53 1.68; Ta -2.03 3.75 1.77; Ta 3.64 2.56 1.72; Si -2.87 1.64 -3.57; Ta -1.14 0.96 4.66; Ta 4.62 -0.11 1.69; Si 2.83 -1.70 -3.66; Ta -0.18 -1.80 4.62; Ta 1.73 0.41 4.64; Ni 4.70 1.62 -1.11; Si -5.08 0.63 -0.44; Si 4.73 -0.59 -1.95; Si -0.97 0.55 -5.09; Ni -0.96 2.74 -4.35; Si 4.39 -2.90 -0.45; Ni -2.89 -0.62 -4.40; Ta 0.78 3.17 4.64; Ta -3.04 -1.24 4.66; N -3.67 3.18 3.15; Ta 2.67 -2.33 4.59; Ni 2.84 2.70 -4.29; Si 0.90 -2.75 -5.07; Si 2.83 0.53 -5.09; N 1.12 4.79 3.17; Ni -1.04 -3.87 -4.30; Si -4.88 2.71 -2.19; N 4.87 1.49 3.23; Si 4.70 1.59 -3.48; N 0.14 -0.15 6.08; Ta -4.00 1.52 4.61; Ta -2.09 3.72 4.63; Si 0.93 3.81 -5.08; N -5.55 0.95 3.12; Ni 4.75 -0.57 -4.31; Ta 3.63 2.62 4.64; Ta 4.57 -0.14 4.63; Si -2.89 -2.82 -5.13; N -0.82 2.62 6.06; N -2.74 0.42 6.08; Si 0.95 -0.57 -6.64; N 2.05 2.06 6.08; N -1.77 -2.33 6.09; Ni 6.51 -1.56 -0.87; N 5.86 -1.21 3.21; N 1.09 -2.88 6.06; N 2.99 -0.69 6.07; Si -4.77 0.51 -5.12; Ni -4.77 2.72 -4.48; Ni -6.78 1.73 -1.46; Si -0.92 2.71 -6.65; Ta -6.81 2.01 1.58; Si -2.84 -0.63 -6.69; Si 4.78 -2.77 -5.11; Ni -0.95 0.50 -7.45; Si 6.60 -1.75 -3.32; Ta -1.15 0.96 7.49; Ta 7.45 -0.72 1.74; Si 2.88 2.68 -6.63; Ta 1.72 0.41 7.52; Ta -0.19 -1.78 7.54; Si -0.95 -3.92 -6.63; N -3.69 3.17 6.06; Si -6.70 1.65 -3.68; Ni 0.94 -2.79 -7.37; N 4.89 1.52 6.10; Ni 2.86 0.48 -7.43; Ta 0.77 3.17 7.49; Si 4.79 -0.59 -6.64; Ta -3.05 -1.23 7.56; N -5.59 0.97 6.07; Ta 2.66 -2.32 7.53; Ni 1.01 3.78 -7.44; Si -0.92 -1.70 -8.21; Si 0.96 1.58 -8.24; Ni -2.82 -2.84 -7.47; Ta -6.83 2.07 4.58; N 5.84 -1.22 6.07; Ta -2.10 3.73 7.49; Si -4.72 2.71 -6.73; Ta -4.01 1.53 7.52; Ta -2.09 -3.96 7.52; Ta 3.62 2.61 7.55; Ta 7.44 -0.68 4.63; Ta 4.57 -0.12 7.55; Ni -4.73 0.50 -7.45; Si 2.87 -1.72 -8.19; Si -2.82 1.62 -8.24; N 0.11 -0.14 8.93; N -0.83 2.62 8.83; Ni 4.81 -2.77 -7.46; N -2.76 0.44 8.94; N 2.03 2.04 8.94; N -1.79 -2.30 8.98; N 3.00 -0.68 8.98; N 1.07 -2.87 9.01; Si 4.78 1.58 -8.13; Si -0.90 0.47 -9.79; Si 1.01 -2.83 -9.71; N -3.69 3.19 8.93; Si 2.90 0.45 -9.75; N 1.09 4.82 8.93; Ta -6.85 2.07 7.53; N 4.88 1.53 9.04; Ta -1.17 1.04 10.30; N -8.42 1.53 6.06; Si 1.04 3.75 -9.78; Ta 1.71 0.36 10.40; Si -2.76 -2.86 -9.78; Ta -0.18 -1.71 10.48; N -5.61 0.96 8.98; Si -6.63 1.61 -8.20; Ni -0.85 -1.75 -10.54; Ni 0.99 1.54 -10.59; N 5.86 -1.20 8.94; Ta 0.71 3.12 10.30; Si 6.73 -1.73 -8.26; Si -4.69 0.49 -9.77; Ta -3.06 -1.13 10.52; Ni 2.89 -1.76 -10.52; Ni -2.77 1.60 -10.59; Ta 2.70 -2.36 10.48; Ta -2.03 3.71 10.30; Ta -4.06 1.56 10.40; Si 4.85 -2.82 -9.79; Ta -2.04 -3.93 10.40; Ta 3.54 2.58 10.52; Si 1.04 -0.65 -11.39; Ta 4.64 -0.16 10.52; Ni 4.83 1.55 -10.38; Si -2.79 -0.66 -11.20; Si -0.86 2.65 -11.53; Si 2.96 2.65 -11.20; Si -0.86 -3.94 -11.39; Si 4.83 -0.63 -11.20; Ni -6.59 1.60 -10.53; Si -4.68 2.66 -11.39; Si -0.88 0.23 12.59; Ni 6.78 -1.77 -10.61; Ta -6.92 2.06 10.48; Si 1.07 -2.87 12.55; Si 3.10 0.56 12.56; Si -0.82 -1.80 -12.86; Si 1.05 1.52 -12.98; Si -2.91 -2.83 12.56; Si 1.27 3.78 12.59; Ni -0.83 2.62 12.94; Ni 1.11 -0.69 13.22; Si 2.95 -1.77 -12.86; Si -2.73 1.55 -12.98; Si -4.58 0.25 12.56; Si 4.88 1.53 -12.69; Ni -2.74 -0.74 -13.42; Si 4.73 -2.73 12.59; Ni -0.83 -3.93 13.22; Ni 3.04 2.65 -13.42; Ni -4.67 2.61 13.22; Ni 4.83 -0.63 -13.42; Si -6.53 1.55 -12.86; Si 6.80 -1.79 -12.98"}, "run_times": ["relaxations with the learned potential PET-MAD, which propose the guest's sites, 4 runs (96 to 189 atoms): 230 to 502 s each on 16 vCPUs (AMD EPYC, Intel Xeon).", "r²SCAN relaxation, 27 runs (96 to 190 atoms): 87 to 2,074 s each on 8 vCPUs (AMD EPYC, AMD EPYC 9755, Intel Xeon).", "r²SCAN single point, with a search for lower electronic states, in the DFT code, 3 runs (96 to 97 atoms): 320 to 442 s each on 8 vCPUs (AMD EPYC).", "PBEsol stresses of the perfect crystal, for its lattice, in the DFT code (3 atoms): 6 s on 16 vCPUs (AMD EPYC).", "PBEsol single point, with a search for lower electronic states, in the DFT code, 2 runs (96 to 97 atoms): 218 to 231 s each on 8 vCPUs (AMD EPYC, Intel Xeon).", "RPBE stresses of the perfect crystal, for its lattice, in the DFT code (3 atoms): 6 s on 16 vCPUs (AMD EPYC).", "RPBE single point, with a search for lower electronic states, in the DFT code, 2 runs (96 to 97 atoms): 277 to 337 s each on 8 vCPUs (AMD EPYC, Intel Xeon).", "r²SCAN single point, with a search for lower electronic states, in the DFT code, 7 runs (189 to 190 atoms): 1,182 to 2,195 s each on 16 vCPUs (AMD EPYC, Intel Xeon).", "PBEsol single point, with a search for lower electronic states, in the DFT code, 2 runs (189 to 190 atoms): 908 to 946 s each on 16 vCPUs (AMD EPYC).", "RPBE single point, with a search for lower electronic states, in the DFT code, 2 runs (189 to 190 atoms): 829 to 901 s each on 16 vCPUs (AMD EPYC, Intel Xeon).", "r²SCAN relaxation, 5 runs (189 to 190 atoms): 485 to 1,161 s each on 16 vCPUs (AMD EPYC, Intel Xeon, Intel Xeon 6975P-C).", "r²SCAN relaxation, 3 runs (189 atoms): 19 to 26 s each on one H100.", "r²SCAN single point, with a search for lower electronic states, in the DFT code (189 atoms): 302 s on one H200.", "r²SCAN single point, with a search for lower electronic states, in the DFT code, 3 runs (189 to 190 atoms): 144 to 187 s each on one H100.", "PBEsol single point, with a search for lower electronic states, in the DFT code, 3 runs (189 to 190 atoms): 45 to 52 s each on one H100.", "PBEsol single point, with a search for lower electronic states, in the DFT code (189 atoms): 49 s on one H200.", "RPBE single point, with a search for lower electronic states, in the DFT code, 3 runs (189 to 190 atoms): 56 to 91 s each on one H100.", "RPBE single point, with a search for lower electronic states, in the DFT code (189 atoms): 52 s on one H200."]}